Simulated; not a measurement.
{"formula": "SrLa2Co3O9", "space_group": "P-1", "property": "relaxed structure and formation energy", "method": {"name": "r²SCAN+U (U = 2.3 eV on Co)", "program": "dft", "known_error": "On oxides and halides with a U in our tests, it missed measured formation enthalpies by 0.03 eV per atom and volumes by 1% on average. Its competing phases and elements may have used any of our builds. Put on one zero, their energies agreed within 0.13 meV per atom in nine of ten, but about one magnetic run in fifty ended in another state."}, "notes": ["A learned potential took the relaxation's first steps, and DFT finished it. No distortion of lower symmetry was looked for, except any that an order of spins or orbitals brings, so the crystal may be unstable against one.", "The hull is built from a list of measured and predicted phases of these elements, in the same method. Most of those were relaxed by a learned potential and then loosely by DFT, which in a few left the potential's cell as it was.", "The energies of the metals with a U, and of O₂, F₂ and Cl₂, each have a shift that is fitted to measured formation enthalpies.", "The states at the Fermi level are averaged over about 0.1 eV.", "A label such as Co1 counts that element's sites, in the structure's order.", "The crystal's structure is within 0.1 Å of space group P-3.", "The formation energy is relative to fcc Sr (ferromagnetic in r²SCAN, unlike the real metal; the moments lower that metal by about 8 meV per Sr atom), double hcp La, Co's fitted energy and O₂'s fitted energy.", "r²SCAN+U can choose the wrong magnetic order, or give one to a crystal that really has none."], "caution": "Some of these results are doubtful; see the notes after them.", "structure": {"cell": {"a": 5.424, "b": 5.418, "c": 6.639, "alpha": 90.15, "beta": 90.05, "gamma": 59.94}, "sites": [["Sr", "1a", 0, 0, 0], ["La", "2i", 0.3335, 0.3328, 0.67], ["Co", "1b", 0, 0, 0.5], ["Co", "2i", 0.3331, 0.3336, 0.1662], ["O", "1c", 0, 0.5, 0], ["O", "1d", 0.5, 0, 0], ["O", "1e", 0.5, 0.5, 0], ["O", "2i", 0.1464, 0.6604, 0.3426], ["O", "2i", 0.191, 0.1438, 0.3389], ["O", "2i", 0.3379, 0.8127, 0.6593]], "relaxed_in": "r²SCAN+U (U = 2.3 eV on Co)", "before_relaxation": {"source": "a calculated one from the Alexandria database", "space_group": "P-1", "cell": {"a": 5.466, "b": 5.478, "c": 6.685, "alpha": 89.31, "beta": 89.47, "gamma": 60.49}, "sites": [["Sr", "1a", 0, 0, 0], ["La", "2i", 0.3354, 0.3379, 0.6749], ["Co", "1b", 0, 0, 0.5], ["Co", "2i", 0.3282, 0.3329, 0.1665], ["O", "1c", 0, 0.5, 0], ["O", "1d", 0.5, 0, 0], ["O", "1e", 0.5, 0.5, 0], ["O", "2i", 0.1272, 0.6507, 0.344], ["O", "2i", 0.1836, 0.1267, 0.3303], ["O", "2i", 0.3573, 0.7956, 0.6523]]}}, "values": {"formation_energy_eV_per_atom": -2.33, "energy_above_hull_meV_per_atom": 21, "band_gap_eV": 0.0, "states_at_fermi_level_per_eV_per_atom": 0.07, "unenhanced_sommerfeld_coefficient_mJ_per_K2_per_mol_of_atoms": 0.17, "density_g_per_cm3": 6.75, "volume_Å3_per_atom": 11.26, "magnetic_order": "ferromagnetic", "kind_of_order_is_decided_in_this_method": true, "net_moment_μB_per_formula_unit": 5.0, "dimensions_of_bonding": 3, "is_polar": false, "nearest_neighbours_Å": {"Co–O": 1.91, "La–O": 2.58, "Sr–O": 2.71}, "neighbours": {"Sr": "12 O at 2.71 to 2.78 Å [SrO₁₂ cuboctahedron]", "La": "12 O at 2.58 to 2.84 Å [LaO₁₂ cuboctahedron]", "Co1 and Co2": "6 O at 1.91 to 1.94 Å [CoO₆ octahedron, angles 87 to 94°]", "O1, O2 and O3": "2 Co at 1.91 to 1.92 Å (180° apart), 2 La at 2.69 Å and 2 Sr at 2.71 Å", "O4, O5 and O6": "2 Co at 1.91 to 1.94 Å (171 to 173° apart), 3 La at 2.58 to 2.84 Å and 1 Sr at 2.75 to 2.78 Å"}, "shortest_distances_of_other_pairs_Å": {"La–Co": 3.29, "Sr–Co": 3.32, "Sr–La": 3.81, "Co–Co": 3.82, "La–La": 3.85}, "lowest_mixture_of_other_formulas": [{"formula": "SrCo2O4", "space_group": "Pmmn", "share_of_atoms": 0.467, "formation_energy_eV_per_atom": -1.83, "structure_is_by_analogy": true}, {"formula": "LaCoO3", "space_group": "R-3c", "share_of_atoms": 0.333, "formation_energy_eV_per_atom": -2.546, "structure_is_from": "the Materials Project"}, {"formula": "La2O2(O2)", "space_group": "C2/m", "share_of_atoms": 0.2, "formation_energy_eV_per_atom": -3.24, "structure_is_by_analogy": true}], "energy_above_that_mixture_meV_per_atom": 21}, "notes_on_the_results": {"notes": ["Through its 12 O, Sr shares faces with 6 La and 8 Co, and corners with 6 Sr and 6 La. Through its 12 O, La shares faces with 3 Sr, 3 La and 8 Co, and corners with 3 Sr and 9 La. Through its 6 O, Co1 shares faces with 2 Sr and 6 La, and corners with 6 Co (Co–O–Co 171 to 173°). Through its 6 O, Co2 shares faces with 3 Sr and 5 La, and corners with 6 Co (Co–O–Co 171 to 180°).", "Without a learned potential's first steps, DFT ends in a similar structure, which isn't clearly lower.", "Another structure of this formula, one from the Materials Project in space group P-1, lies 9 meV per atom below the crystal. That structure has a formation energy of −2.339 eV per atom and 11.4 Å³ per atom, and is listed with 30 atoms in its primitive cell. On its own mesh of k-points, that structure's gap is 0.2 eV in r²SCAN+U (a full calculation may find another magnetic order, and a gap that differs by about 1 eV).", "Occupations of the d shells' natural orbitals, out of 1 for each spin, with U = 2.3 eV on Co: Co1, majority 1.00 × 3, 0.73, 0.72 and minority 0.99 × 2, 0.27, 0.26, 0.15; Co2, majority 1.00 × 3, 0.77 × 2 and minority 0.99 × 2, 0.24, 0.23, 0.13.", "The electrons with a U may settle in several states, and this is the lowest that a search found in this cell.", "The crystal comes out as a metal with its U, which suits insulators: a U favours moments, and an order of charges or orbitals that would open a gap can be missed."]}, "run_times": {"relaxation_and_ground_state": ["The learned potential PET-OMat, first guess at the structure, which DFT may not use (15 atoms): 19 s on 4 vCPUs (Intel Xeon).", "r²SCAN+U single point, 73 runs: from 9 s (15 atoms, 60 k-points, spin-polarised) to 3.6 min (30 atoms, 288 k-points, spin-polarised) on 16 vCPUs, summing to 43 min.", "r²SCAN+U single point, 18 runs (15 atoms, 48 k-points, spin-polarised): from 16 s (light settings) to 51 s on 4 vCPUs, summing to 8.7 min.", "r²SCAN+U search for the lowest filling of the orbitals, 5 runs (15 atoms, 18 k-points, spin-polarised, light settings): 19 s to 12 min each on 4 vCPUs (AMD EPYC), summing to 22 min.", "r²SCAN+U relaxation, 20 runs (spin-polarised): from 22 s (15 atoms, 100 k-points, 5 steps) to 5.0 min (30 atoms, 120 k-points, 11 steps) on 16 vCPUs, summing to 45 min.", "r²SCAN+U single point with band energies, 3 runs (15 atoms, 540 k-points, spin-polarised): from 40 s (bands at 34 k-points) to 1.7 min (bands at 36 k-points) on 16 vCPUs, summing to 3.9 min.", "Together these used 27 vCPU-hours."]}}